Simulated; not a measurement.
{"formula": "Ac2ScInO6", "space_group": "P2_1/c", "property": "refractive index and optical absorption", "method": {"name": "r²SCAN by independent particles, moved to HSE06's gap, without excitons, local fields, phonons or spin–orbit coupling", "program": "dft", "known_error": "In our tests on 54 crystals with direct gaps over 1.2 eV, it missed the refractive index measured below the gap by 3% on average, while Abbe numbers were about a quarter too high, and absorption near the edge was often only half the measured."}, "notes": ["The remaining notes are on the crystal's structure and ground state.", "The gap in r²SCAN is typically 20 to 30% too narrow, by our tests."], "caution": "Some of these results are doubtful; see the notes after them.", "structure": {"cell": {"a": 5.842, "b": 5.912, "c": 10.135, "beta": 125.13}, "sites": [["Sc", "2a", 0, 0, 0], ["In", "2d", 0.5, 0, 0.5], ["Ac", "4e", 0.2414, 0.0377, 0.7502], ["O", "4e", 0.1593, 0.2144, 0.4529], ["O", "4e", 0.2403, 0.7066, 0.4546], ["O", "4e", 0.3317, 0.0256, 0.2459]], "relaxed_in": "r²SCAN", "starting_structure": "a calculated one from the Alexandria database"}, "values": {"refractive_index_at_long_wavelengths": 2.03, "electronic_permittivity": 4.13, "refractive_index_at_589_nm": 2.07, "refractive_index_at_589_nm_by_polarisation": {"perpendicular to the ab plane": 2.06, "along b": 2.07, "along a": 2.08}, "birefringence_at_long_wavelengths": 0.018, "birefringence_at_589_nm": 0.02, "abbe_number": 42, "onset_of_direct_absorption_at_1_per_μm_eV": 5.86, "onset_above_band_gap_eV": 0.38, "onset_of_direct_absorption_at_10_per_μm_eV": 6.3, "direct_absorption_at_589_nm_per_μm": 0, "efficiency_of_an_ideal_solar_cell_0.5_μm_thick_by_direct_absorption_percent": 0.0}, "ground_state": {"method": "r²SCAN", "program": "dft", "energy_above_hull_meV_per_atom": 0, "magnetic_order": "none"}, "notes_on_the_results": {"notes": ["Every transition is moved up by 0.85 eV, which makes the least direct gap 5.82 eV, as in HSE06. The band gap in HSE06 is 5.47 eV, and without phonons nothing is absorbed between the two.", "The transition across r²SCAN's least direct gap, at Γ, is allowed: its Kane energy 2|p|²/m is 3.25 eV, as a mean over polarisations. Another strong transition lies only 0.05 eV higher, and isn't counted.", "The polarisations' onsets lie close together: their spread, from where one reaches 1 per μm to where all do, is 0.07 eV.", "Up to 13 eV, the mean ε₂, smoothed by 0.1 eV, has a peak of 6.2 at 9.8 eV.", "Spin–orbit coupling, which is left out, narrows the least direct gap by 0.08 eV, and may move the onsets by as much.", "The onsets share the error of HSE06's gap. In our tests on crystals other than halides to which it gave 4 to 6 eV, HSE06 missed 14 measured band gaps by 0.4 eV on average, nearly always too narrow, and 28 edges of absorption by as much, either way."]}, "run_times": {"this_property": ["HSE06 single point with band energies (20 atoms, 24 k-points, bands at 6 k-points): 29 s on 32 vCPUs (Intel Xeon).", "r²SCAN single point with independent-particle optics, 2 runs (20 atoms, 75 k-points): 69 s (1 k-point for the optics, 97 empty bands) and 26 min (119 empty bands, k·p interpolation between the k-points) on 4 vCPUs (Intel Xeon).", "Together these used 2.1 vCPU-hours."]}}